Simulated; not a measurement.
{"material": "amorphous Y₀.₆Si₀.₄O₁.₂₄N₀.₃₁ on 4H-SiC", "family": "amorphous insulators on GaN and silicon carbide", "design": {"channel": "4H-SiC", "host": "Y", "guest": "Si", "share": 0.4, "nitrogen": 0.2}, "what": "one cell of amorphous Y₀.₆Si₀.₄O₁.₂₄N₀.₃₁", "formula": "Y25N13O52Si17", "method": "Quenched from the melt with the learned potential PET-MAD, which also gave the vibrations, and relaxed with its cell in r²SCAN (our DFT code). The gap with vibrations is from one snapshot, so its difference from the gap at rest is noisy. A gap is at Γ. It passes over one filled level for every 20 anions, and up to as many empty ones that are spread over fewer than ten atoms. The optical permittivity is from r²SCAN in VASP.", "check_against_measurements": {"summary": "Barriers for holes were compared with 18 photoemission values from three groups, mostly of simple oxides on GaN. A change of insulator within one group's values was 0.63 eV off, against 1.03 eV for predicting no change, but among the metal oxides alone it was hardly better than predicting no change. Barriers for electrons failed the same check (1.6 eV off, no better than no change), and oxynitrides, the interface's own dipole and the other properties are unchecked.", "properties": {"barrier for holes": {"bar": "missed, with an error in a change of 0.63 eV, where 0.5 was allowed and predicting no change gives 1.03", "least_change_taken_as_resolved": "0.65 eV"}}, "failed": {"barrier for electrons": "an error in a change of 1.63 eV, against a bar of 0.50 and 1.60 for predicting no change"}}, "known_limit": "Against 12 measured cases on GaN and SiC, ten of this method's conduction edges were within about 0.8 eV, as often high as low. MgO's was about 3 eV too low, and that of an oxide of Al and Ti 1.5 eV too high. So a change in the barrier for electrons between insulators was no better than predicting none.", "caveats": ["By our own rule, a cell is partly crystallised if its cations' strongest Bragg peak is over half a perfect crystal's. Glassy ones have 0.15 to 0.4 of it, and some lie between.", "The hybrid's gaps of these glasses can miss those of real films by about 2 eV either way. Silica's is 9.9 eV against a measured 8.9 (Afanas'ev and Stesmans, 2000), and MgO's barriers on GaN are 2.3 eV for holes and 0.1 for electrons, against a measured 1.2 and 2.8 (Supardan and colleagues, 2019)."], "quench_ps": 13.8, "partly_crystallised": false, "density_g_cm3": 4.097, "optical_permittivity_zz": 3.484, "gap_ev": {"r2scan": 3.681, "hse06": 4.518, "dielectric_dependent_pbe0": 5.555, "dielectric_dependent_pbe0_with_vibrations": 5.265}, "cations": {"Si": {"anions_around": 3.941, "median_bond_angstrom": 1.647}, "Y": {"anions_around": 6.44, "median_bond_angstrom": 2.348}}, "largest_force_left_ev_angstrom": 0.048, "structure_from_learned_potential": {"lattice_angstrom": [[11.435, 0.0, 0.0], [0.0, 11.435, 0.0], [0.0, 0.0, 11.435]], "sites_fractional": [["Si", 0.0474, 0.9539, 0.3186], ["O", 0.6628, 0.4531, 0.2163], ["O", 0.1828, 0.4391, 0.6789], ["Si", 0.9561, 0.9181, 0.587], ["Y", 0.5461, 0.4305, 0.9048], ["O", 0.2347, 0.398, 0.3823], ["O", 0.1369, 0.668, 0.9305], ["Y", 0.3552, 0.9772, 0.9193], ["O", 0.1654, 0.9145, 0.2482], ["O", 0.3674, 0.4511, 0.8049], ["O", 0.8492, 0.5704, 0.3193], ["O", 0.9354, 0.8658, 0.283], ["O", 0.152, 0.7016, 0.6263], ["N", 0.9133, 0.7773, 0.5822], ["Y", 0.1282, 0.1086, 0.0787], ["Si", 0.4184, 0.9452, 0.6719], ["Y", 0.7805, 0.5559, 0.1055], ["O", 0.5717, 0.3775, 0.7078], ["Si", 0.9974, 0.6988, 0.9563], ["Y", 0.8356, 0.1733, 0.5426], ["O", 0.4, 0.1716, 0.8812], ["Si", 0.6956, 0.4447, 0.6879], ["Y", 0.5484, 0.7579, 0.0454], ["Y", 0.9379, 0.985, 0.8824], ["O", 0.4781, 0.1408, 0.3031], ["O", 0.0035, 0.7536, 0.0947], ["O", 0.1272, 0.4687, 0.0577], ["Y", 0.6335, 0.9574, 0.5572], ["N", 0.0357, 0.9685, 0.6974], ["O", 0.0933, 0.2849, 0.1832], ["O", 0.3562, 0.2977, 0.6167], ["N", 0.4204, 0.3446, 0.0439], ["Si", 0.8923, 0.8361, 0.1441], ["Si", 0.6212, 0.9365, 0.8721], ["O", 0.3763, 0.5274, 0.5782], ["Y", 0.4914, 0.1935, 0.7148], ["O", 0.8656, 0.2433, 0.3612], ["N", 0.5222, 0.9819, 0.7752], ["O", 0.5189, 0.6435, 0.2241], ["Y", 0.7581, 0.404, 0.3949], ["Si", 0.326, 0.4298, 0.668], ["O", 0.8951, 0.3881, 0.1184], ["Si", 0.0327, 0.4066, 0.1406], ["Y", 0.8232, 0.7484, 0.4035], ["Y", 0.1467, 0.8218, 0.7772], ["Y", 0.2147, 0.7743, 0.0956], ["O", 0.6615, 0.7914, 0.4704], ["Si", 0.6195, 0.1651, 0.3295], ["N", 0.2849, 0.9543, 0.7287], ["O", 0.247, 0.1404, 0.4049], ["Y", 0.9905, 0.3823, 0.6501], ["Y", 0.8662, 0.1795, 0.1761], ["Si", 0.7294, 0.1582, 0.8013], ["O", 0.7782, 0.7529, 0.1589], ["Y", 0.5486, 0.1594, 0.0671], ["O", 0.8337, 0.985, 0.5596], ["O", 0.8849, 0.9579, 0.078], ["O", 0.4422, 0.4335, 0.2965], ["O", 0.0533, 0.4955, 0.2523], ["O", 0.9016, 0.5944, 0.9592], ["N", 0.8638, 0.2085, 0.774], ["O", 0.7819, 0.3763, 0.5944], ["N", 0.9512, 0.7928, 0.8565], ["O", 0.6619, 0.8007, 0.8765], ["N", 0.331, 0.1103, 0.0904], ["O", 0.6365, 0.224, 0.8898], ["N", 0.2762, 0.6361, 0.2266], ["O", 0.958, 0.5748, 0.6713], ["O", 0.4066, 0.8414, 0.2176], ["Y", 0.3381, 0.0209, 0.2743], ["N", 0.0335, 0.2106, 0.5641], ["O", 0.0125, 0.3715, 0.8483], ["Y", 0.2399, 0.592, 0.4504], ["Y", 0.2816, 0.4438, 0.1915], ["O", 0.5613, 0.9644, 0.0023], ["O", 0.0225, 0.0829, 0.2653], ["O", 0.2013, 0.2636, 0.9551], ["Y", 0.3938, 0.2848, 0.4233], ["O", 0.6792, 0.5826, 0.6475], ["O", 0.6164, 0.5827, 0.0002], ["O", 0.3718, 0.7917, 0.9827], ["O", 0.4427, 0.0546, 0.5757], ["O", 0.676, 0.0659, 0.4131], ["O", 0.393, 0.7054, 0.414], ["O", 0.6741, 0.1411, 0.6697], ["Si", 0.9458, 0.2549, 0.8836], ["Y", 0.1705, 0.076, 0.5946], ["O", 0.6067, 0.281, 0.416], ["N", 0.0436, 0.6443, 0.4378], ["Y", 0.8105, 0.6606, 0.7859], ["N", 0.9626, 0.1653, 0.992], ["Si", 0.334, 0.2348, 0.9939], ["O", 0.9674, 0.4242, 0.4513], ["Si", 0.9813, 0.5362, 0.3667], ["Si", 0.3949, 0.7099, 0.273], ["Y", 0.5336, 0.6626, 0.5451], ["Si", 0.5563, 0.5142, 0.2846], ["N", 0.6805, 0.1768, 0.1965], ["O", 0.1555, 0.9464, 0.9648], ["O", 0.7409, 0.0209, 0.8559], ["O", 0.4728, 0.8303, 0.6108], ["Si", 0.0183, 0.672, 0.5834], ["O", 0.61, 0.5413, 0.4128], ["O", 0.7457, 0.4657, 0.8194], ["Y", 0.183, 0.4541, 0.8812], ["Y", 0.0803, 0.2624, 0.384], ["O", 0.0497, 0.9506, 0.4629]]}, "structure_after_r2scan": {"lattice_angstrom": [[11.623, 0.045, 0.382], [0.045, 11.405, -0.141], [0.382, -0.141, 11.37]], "sites_fractional": [["Si", 0.0527, 0.945, 0.3209], ["O", 0.6605, 0.4538, 0.2071], ["O", 0.1838, 0.4424, 0.682], ["Si", 0.9522, 0.9225, 0.5907], ["Y", 0.5407, 0.4357, 0.9039], ["O", 0.2362, 0.393, 0.3785], ["O", 0.1381, 0.663, 0.9218], ["Y", 0.359, 0.9775, 0.9174], ["O", 0.172, 0.8994, 0.2518], ["O", 0.3636, 0.4514, 0.8044], ["O", 0.8484, 0.5477, 0.3569], ["O", 0.9414, 0.8602, 0.2892], ["O", 0.1467, 0.7094, 0.6229], ["N", 0.9077, 0.782, 0.5931], ["Y", 0.129, 0.1082, 0.0699], ["Si", 0.4201, 0.9535, 0.6657], ["Y", 0.7765, 0.5533, 0.0911], ["O", 0.5754, 0.3879, 0.7095], ["Si", 0.0001, 0.6969, 0.9516], ["Y", 0.8461, 0.1839, 0.5524], ["O", 0.4048, 0.1729, 0.8759], ["Si", 0.6972, 0.455, 0.6794], ["Y", 0.5421, 0.7637, 0.0443], ["Y", 0.9152, 0.9811, 0.8846], ["O", 0.48, 0.132, 0.2853], ["O", 0.0073, 0.7522, 0.0913], ["O", 0.1291, 0.4667, 0.0657], ["Y", 0.6393, 0.9581, 0.5505], ["N", 0.0288, 0.9721, 0.7017], ["O", 0.075, 0.2755, 0.1813], ["O", 0.3622, 0.3057, 0.611], ["N", 0.4156, 0.347, 0.0434], ["Si", 0.8963, 0.8294, 0.154], ["Si", 0.6161, 0.9441, 0.8673], ["O", 0.3726, 0.537, 0.5804], ["Y", 0.4933, 0.2045, 0.7053], ["O", 0.8722, 0.2428, 0.366], ["N", 0.5243, 0.9781, 0.7672], ["O", 0.5188, 0.6418, 0.2225], ["Y", 0.7398, 0.386, 0.3773], ["Si", 0.3257, 0.4359, 0.6679], ["O", 0.8953, 0.3952, 0.1178], ["Si", 0.0286, 0.4041, 0.1457], ["Y", 0.8312, 0.735, 0.4091], ["Y", 0.1467, 0.8324, 0.7781], ["Y", 0.2139, 0.7664, 0.0882], ["O", 0.669, 0.7864, 0.4736], ["Si", 0.6149, 0.1541, 0.3245], ["N", 0.2862, 0.9646, 0.7273], ["O", 0.2491, 0.1351, 0.4053], ["Y", 0.9928, 0.388, 0.6614], ["Y", 0.87, 0.1611, 0.1837], ["Si", 0.7244, 0.1726, 0.8053], ["O", 0.7929, 0.7369, 0.1785], ["Y", 0.5459, 0.1717, 0.0769], ["O", 0.8351, 0.9929, 0.5603], ["O", 0.876, 0.9509, 0.0916], ["O", 0.441, 0.4295, 0.2898], ["O", 0.0494, 0.486, 0.262], ["O", 0.9065, 0.5934, 0.9518], ["N", 0.8589, 0.2203, 0.7809], ["O", 0.7778, 0.381, 0.5785], ["N", 0.9557, 0.7948, 0.8599], ["O", 0.6679, 0.8119, 0.8752], ["N", 0.3269, 0.1146, 0.0891], ["O", 0.6327, 0.2415, 0.8983], ["N", 0.2808, 0.6369, 0.2206], ["O", 0.9584, 0.5793, 0.6733], ["O", 0.4157, 0.8393, 0.216], ["Y", 0.3345, 0.0172, 0.2643], ["N", 0.0352, 0.2101, 0.5706], ["O", 0.0184, 0.3625, 0.8568], ["Y", 0.2364, 0.5927, 0.4588], ["Y", 0.2819, 0.4446, 0.1908], ["O", 0.551, 0.9734, 0.9997], ["O", 0.0312, 0.072, 0.2651], ["O", 0.2053, 0.2609, 0.9556], ["Y", 0.3898, 0.2808, 0.4165], ["O", 0.6757, 0.5928, 0.6448], ["O", 0.6181, 0.5888, 0.9927], ["O", 0.377, 0.7891, 0.9779], ["O", 0.4541, 0.0632, 0.5738], ["O", 0.6708, 0.0482, 0.3918], ["O", 0.3865, 0.7039, 0.4135], ["O", 0.6771, 0.1534, 0.6738], ["Si", 0.9438, 0.2504, 0.8883], ["Y", 0.1659, 0.076, 0.5951], ["O", 0.5906, 0.2652, 0.4205], ["N", 0.0398, 0.6456, 0.44], ["Y", 0.8103, 0.6678, 0.7834], ["N", 0.9608, 0.1537, 0.9888], ["Si", 0.3356, 0.2354, 0.9919], ["O", 0.9992, 0.4184, 0.4712], ["Si", 0.983, 0.5251, 0.3858], ["Si", 0.3934, 0.7093, 0.2716], ["Y", 0.5315, 0.6647, 0.5418], ["Si", 0.551, 0.5135, 0.2802], ["N", 0.6857, 0.1902, 0.1966], ["O", 0.1696, 0.9359, 0.9709], ["O", 0.7304, 0.0341, 0.8565], ["O", 0.4704, 0.8383, 0.5958], ["Si", 0.0152, 0.6795, 0.5867], ["O", 0.5981, 0.5331, 0.4095], ["O", 0.7561, 0.4736, 0.8043], ["Y", 0.1809, 0.4522, 0.8851], ["Y", 0.0855, 0.2591, 0.3846], ["O", 0.0507, 0.9474, 0.4659]]}, "run_times": ["r²SCAN and HSE06 on the channel's crystal in our DFT code (8 atoms): 8 s on 16 vCPUs (Intel Xeon).", "melt, quench and vibrations of the glass with PET-MAD, 6 runs (107 atoms): 1,632 to 2,508 s each on 4 vCPUs (AMD EPYC).", "r²SCAN relaxation of the glass in our DFT code, 6 runs (107 atoms): 101 to 307 s each on 16 vCPUs (AMD EPYC, Intel Xeon).", "levels of the glass in our DFT code, once with HSE06 and twice with dielectric-dependent PBE0, 6 runs (107 atoms): 181 to 461 s each on 16 vCPUs (AMD EPYC, Intel Xeon).", "melt and quench of the insulator on the channel with PET-MAD, 10 runs (281 atoms): 1,162 to 1,492 s each on 16 vCPUs (AMD EPYC).", "r²SCAN relaxation of the stack in our DFT code, 10 runs (377 atoms): 168 to 832 s each on 16 vCPUs (AMD EPYC, Intel Xeon)."]}